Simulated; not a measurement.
{"formula": "KAsSe2", "space_group": "Cc", "property": "relaxed structure and ground state", "method": {"name": "AM05", "program": "VASP 6.6.1", "in_general": "The crystal is relaxed with density functional theory in VASP, a plane-wave PAW code, using AM05, a GGA functional, with spin. DFT starts from a learned potential's guess (PET-MAD or PET-OMat) where that lies near the starting structure, and from the starting structure too where the guess goes far. A few collinear magnetic orders are tried wherever a moment survives, and the relaxation keeps the starting symmetry unless such an order lowers it. All this is at 0 K, for perfectly ordered crystals, without zero-point energy, spin–orbit coupling, a Hubbard U or long-range dispersion forces. VASP gives the energies, forces and stresses, and our own optimiser moves the atoms and the cell, with the stress corrected for the finite cutoff.", "caveats": ["It is sometimes given in P1, a subgroup of this structure's Cc."]}, "structure": {"cell": {"a": 7.834, "b": 11.269, "c": 12.666, "beta": 106.57}, "sites": [["K", "4a", 0, -0.0041, 0], ["K", "4a", 0.0629, 0.2725, 0.7622], ["As", "4a", 0.0108, 0.4216, 0.4528], ["As", "4a", 0.0826, 0.3619, 0.186], ["Se", "4a", 0.3119, 0.4994, 0.2137], ["Se", "4a", 0.3251, 0.2118, 0.0052], ["Se", "4a", 0.3567, 0.0406, 0.7571], ["Se", "4a", 0.4072, 0.1156, 0.4929]], "relaxed_in": "AM05", "starting_structure": "a calculated one from the Materials Project", "before_relaxation": {"space_group": "Cc", "cell": {"a": 7.836, "b": 10.796, "c": 12.763, "beta": 107.81}, "sites": [["K", "4a", 0, 0.014, 0], ["K", "4a", 0.0596, 0.2744, 0.7615], ["As", "4a", 0.0119, 0.4261, 0.4442], ["As", "4a", 0.0746, 0.3511, 0.1783], ["Se", "4a", 0.3071, 0.4932, 0.2112], ["Se", "4a", 0.3431, 0.2189, 0.0012], ["Se", "4a", 0.3488, 0.0459, 0.7471], ["Se", "4a", 0.3921, 0.1241, 0.4842]]}}, "values": {"volume_Å3_per_atom": 33.49, "density_g_per_cm3": 3.37, "formation_energy_eV_per_atom": -0.601, "band_gap_eV": 1.66, "least_direct_gap_eV": 1.75, "magnetic_order": "none"}, "measured": ["Measured at an unlisted temperature: a = 7.750 Å, b = 10.576 Å, c = 12.627 Å and β = 107.87° (Sheldrick and Häusler, Zeitschrift für anorganische und allgemeine Chemie 561, 139, 1988; COD 1540955). The relaxed volume is 8.8% larger. In the measured cell, the relaxed fractional coordinates put every atom within 0.25 Å of its measured place. One K atom's 2 nearest As in the measured crystal lie at a mean of 3.87 Å, and in the relaxed one the same atoms lie at a mean of 4.26 Å. One K atom's nearest K in the measured crystal lies at 4.19 Å, and in the relaxed one those two lie 4.46 Å apart. Either the calculation or the measurement may be at fault, since published coordinates are often much less sure than the cell."], "notes_on_the_results": {"notes": ["Relaxed KAsSe₂: space group Cc, 16 atoms in the primitive cell, 33.49 Å³ per atom, 3.37 g/cm³", "Neighbours: K1 has 6 Se at 3.43 to 3.66 Å and 1 As at 3.82 Å [1 more As at 4.31 Å]. K2 has 7 Se at 3.25 to 3.69 Å and 1 As at 3.91 Å [4 more As at 4.18 to 4.29 Å]. As1 and As2 have 3 Se at 2.32 to 2.47 Å and 1 K at 3.82 to 3.91 Å. Se1 and Se2 have 1 As at 2.32 Å and 4 K at 3.25 to 3.60 Å. Se3 has 2 As at 2.46 and 2.47 Å (95° apart) and 3 K (1 at 3.42, 1 at 3.50 and 1 at 3.66 Å). Se4 has 2 As at 2.44 and 2.45 Å (100° apart) and 2 K at 3.45 and 3.69 Å.", "Formation energy: −0.601 eV per atom, from bcc K (space group Im-3m), grey As (space group R-3m) and trigonal Se (space group P3_121).", "Magnetism: no moments survive from a start with parallel spins.", "Band gap (AM05): 1.66 eV, indirect, from a point near k = (0, 0.28, 0) to a point near k = (0.01, 1, −0.17). The least direct gap is 1.75 eV, at a point near k = (0, 1, 0.17). Here k is in the reciprocal axes of the conventional cell."]}, "run_times": {"this_calculation": ["The learned potential PET-MAD, first guess at the structure, which DFT may not use (16 atoms): 12 s on 4 vCPUs (Intel Xeon).", "VASP, AM05 single point, 2 runs (16 atoms): 36 s (12 k-points, spin-polarised, light settings) and 72 s (45 k-points) on 32 vCPUs.", "The learned potential PET-OMat, finite-difference Hessian to precondition DFT's relaxation (16 atoms): 15 s on 4 vCPUs (Intel Xeon).", "VASP, AM05 relaxation (16 atoms, 12 k-points, 5 steps): 2.7 min on 32 vCPUs (AMD EPYC).", "VASP, AM05 single point with band energies (16 atoms, 18 k-points, bands at 92 k-points): 3.7 min on 32 vCPUs (AMD EPYC).", "Together these used 4.4 vCPU-hours."]}}